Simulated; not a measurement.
{"formula": "Ba2RhIrO6", "space_group": "C2/m", "property": "refractive index and optical absorption", "method": {"name": "r²SCAN by independent particles, moved to HSE06's gap, without excitons, local fields, phonons or spin–orbit coupling", "program": "dft", "known_error": "Our tests don't cover a spectrum that fails its checks."}, "notes": ["The remaining notes are on the crystal's structure and ground state.", "The magnetic orders were compared without spin–orbit coupling, which is strong on Ir, and can change which is lowest.", "r²SCAN can choose the wrong magnetic order, or give one to a crystal that really has none."], "caution": "Some of these results are doubtful; see the notes after them.", "values": {"refractive_index_at_589_nm": null, "onset_of_direct_absorption_at_1_per_μm_eV": null}, "structure": {"cell": {"a": 9.932, "b": 5.782, "c": 10.352, "beta": 111.31}, "sites": [["Ba", "4i", 0.1275, 0, 0.3777], ["Ba", "4i", 0.2804, 0, 0.8577], ["Rh", "4i", 0.4155, 0, 0.2264], ["Ir", "2a", 0, 0, 0], ["Ir", "2d", 0, 0.5, 0.5], ["O", "4i", 0.2142, 0, 0.0783], ["O", "4i", 0.3844, 0, 0.619], ["O", "8j", 0.005, 0.2382, 0.8642], ["O", "8j", 0.1205, 0.2704, 0.6406]], "relaxed_in": "r²SCAN", "starting_structure": "a calculated one from the Alexandria database"}, "ground_state": {"method": "r²SCAN", "program": "dft", "energy_above_hull_meV_per_atom": 3, "magnetic_order": "antiferromagnetic"}, "notes_on_the_results": {"notes": ["The unshifted direct gap is under 0.15 eV. The dipoles grow as one over that gap, and a shift doesn't shrink them, so the absorption near the edge can be far too high. So none of the figures in these notes is given as a value.", "Optical spectrum by independent particles, in the DFT code with r²SCAN, without excitons, local fields, phonons or spin–orbit coupling. Every transition is moved up by 0.69 eV, which makes the least direct gap 0.82 eV, as in HSE06. That is also its band gap, to within 0.02 eV.", "The transition across r²SCAN's least direct gap is weak: its Kane energy 2|p|²/m is 0.02 eV, as a mean over polarisations. No transition at that point up to 3.0 eV higher has a mean Kane energy of 1 eV. But absorption is strong just above that gap, from transitions at other k-points, so this one doesn't describe the edge, which is given no Kane energy.", "Averaged over polarisations, absorption reaches 1 per μm (10⁴ cm⁻¹) at 0.82 eV, which is 0.01 eV above the band gap of 0.81 eV, and 10 per μm at 0.85 eV. At 589 nm (2.10 eV) it is 16 per μm.", "The polarisations' onsets lie close together: their spread, from where one reaches 1 per μm to where all do, is 0.02 eV.", "Up to 8 eV, the mean ε₂, smoothed by 0.1 eV, has 5 peaks, of which the lowest in energy and the most prominent are 15 at 1.1 eV, 9.1 at 1.7 eV, 5.5 at 3.4 eV and 5.5 at 6.8 eV.", "With the ions held, the mean permittivity is 12.89 in the static limit, for a long-wave index of 3.59 and a birefringence of 1.165. At 589 nm the mean refractive index is 2.02 (1.25 at 37° from c, 2.10 at 16° from a and 2.58 along b), with a birefringence of 1.328. That photon's energy lies above the direct gap, so the index there is the real part of a complex one, and can change fast with the wavelength. The mean index rises by 0.4675 from 656 to 486 nm, for an Abbe number of 2.2, which doesn't count, since the crystal absorbs at or near those wavelengths.", "Sunlight (AM1.5G) offers 53.6 mA/cm² above the band gap of 0.81 eV, of which a film 500 nm thick on a mirror, with no reflection at its front, absorbs 53.1. With only the radiative loss of a perfect absorber with that gap, the film's efficiency would be 25.9%.", "The shift exceeds the gap that it corrects, so the strength of the absorption near the edge is uncertain. In a magnet one shift for all transitions is crude, and those within an ion's own shell, which colour many such crystals, are missing. If p, d or f levels of Ir form a band edge, spin–orbit coupling mixes them, which can brighten a weak or forbidden transition, though not one that parity forbids.", "HSE06 can hold up moments and open a false gap in a compound of a 4d or 5d metal that is really a metal, as many ruthenates and molybdates are.", "The remaining notes are on the crystal's structure and ground state.", "The crystal's relaxation began in space group R-3m with 20 atoms in the primitive cell, and didn't keep that symmetry.", "Against the structure on which the magnetic orders were first compared, the lowest one's relaxation strains the crystal by up to 2.4% and shifts atoms by up to 0.48 Å.", "Without a U, the gap in r²SCAN of a compound with moments on an open d shell can be several times too narrow."]}, "run_times": {"this_property": ["HSE06 single point with band energies, 3 runs (40 atoms, 18 k-points, spin-polarised): from 93 s (bands at 8 k-points) to 1.7 min (bands at 5 k-points) on 32 vCPUs (Intel Xeon), summing to 4.9 min.", "PBEsol+U single point, 7 runs (40 atoms, 9 k-points, spin-polarised): 24 s to 1.9 min each on 4 vCPUs (Intel Xeon), summing to 5.5 min.", "PBEsol+U search for the lowest filling of the orbitals (40 atoms, 9 k-points, spin-polarised, light settings): 6.8 min on 4 vCPUs (Intel Xeon).", "r²SCAN single point with independent-particle optics (40 atoms, 196 k-points, 379 bands, k·p interpolation between the k-points, spin-polarised): 6.0 min on 16 vCPUs (AMD EPYC).", "r²SCAN single point with independent-particle optics (40 atoms, 196 k-points, 1 k-point for the optics, 126 empty bands, spin-polarised): 2.8 min on 16 vCPUs (AMD EPYC).", "Together these used 5.8 vCPU-hours."]}}